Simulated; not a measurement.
{"formula": "LaAu3Zn4", "space_group": "P4/mmm", "property": "orbital make-up of the electronic states", "method": {"name": "r²SCAN, with Löwdin's projections of the states", "program": "our DFT code", "known_error": "In our tests on 61 crystals, our DFT code and VASP agreed within 0.05 eV on a centre and 1 point on a share nine times in ten, but another choice of orbitals often changes a share by 10 to 60% of itself, and typically moves a centre by 0.1 eV, or by 0.3 for an early metal's d and 0.7 for a metal's p."}, "notes": ["Our DFT code projects the states on free atoms' orbitals, made orthogonal by Löwdin's method, and our own script averages over energy, so counts and shares are approximate.", "A shell's centre is the mean energy of the middle 80% of its filled states, over all its element's atoms, and its marks are the means around their 10% and 90% points. Its count includes its share of the bonds, so a formally empty shell has one too.", "In our tests against measurement (in arXiv:1505.05245 and arXiv:2007.11150), r²SCAN put the d states of Zn and Cd 1.6 to 3.2 eV too high.", "Energies are from the Fermi level, and states are counted down to −12 eV, or −17 for La 5d and Zn 3d. A shell may have gaps between its marks, so its centre is a mean and needn't be a level. Weight in a distant band can pull a mark far out, and the centre too.", "Densities of states are of both spins, and are converged to about 5%, except beside narrow peaks and in dips. Those at the Fermi level are averaged over about 0.1 eV, so beside a steep edge they take in its tail.", "The d shell of La is wide enough to take in part of the neighbours' states, so its weight in the filled states and at the Fermi level can be too high.", "The f shell of La is empty in the free atom, so its count is mixed in from other states, and its weight in the filled states and at the Fermi level depends much on the projection.", "These states are calculated without spin–orbit coupling, which would split Au 5d."], "caution": "Some of these results are doubtful; see the notes after them.", "structure": {"cell": {"a": 4.209, "c": 8.954}, "sites": [["La", "1a", 0, 0, 0], ["Au", "1b", 0, 0, 0.5], ["Au", "2h", 0.5, 0.5, 0.1546], ["Zn", "4i", 0, 0.5, 0.3297]], "relaxed_in": "r²SCAN", "starting_structure": "a calculated one from the Alexandria database"}, "values": {"filled_shells": {"La 5d": {"electrons_per_atom": 2.3, "centre_eV": -2.61, "lower_mark_eV": -6.3, "upper_mark_eV": -0.3}, "La 4f": {"electrons_per_atom": 0.2, "centre_eV": -1.95, "lower_mark_eV": -5.5, "upper_mark_eV": -0.1}, "Au 5d": {"electrons_per_atom": 9.7, "centre_eV": -5.1, "lower_mark_eV": -6.8, "upper_mark_eV": -4.0}, "Zn 3d": {"electrons_per_atom": 10.0, "centre_eV": -7.48, "lower_mark_eV": -7.8, "upper_mark_eV": -6.5}}, "states_at_the_fermi_level_per_eV_per_atom": 0.45, "mean_states_per_eV_per_atom_in_ranges_from_the_fermi_level": {"−1.5 to 0 eV": 0.35, "−0.3 to 0 eV": 0.46, "0 to 0.3 eV": 0.48, "0 to 1.5 eV": 0.49}, "shares_at_the_fermi_level_percent": {"La 5d": 25, "Au 5d": 5, "La 4f": 4, "Zn 3d": 1, "the rest": 66}, "states_at_the_fermi_level_per_eV_per_atom_of_its_element": {"La 5d": 0.9, "La 4f": 0.14, "Au 5d": 0.058, "Zn 3d": 0.006}}, "ground_state": {"method": "r²SCAN", "program": "our DFT code", "energy_above_hull_meV_per_atom": 51, "magnetic_order": "none"}, "notes_on_the_results": {"notes": ["Within 1.5 eV of the Fermi level the density of states, per eV and atom and averaged over about 0.1 eV, is highest (0.54) at +1.25 eV. Within 1.5 eV of the Fermi level it is lowest (0.24) at −1.25 eV.", "The rest of the states lies in shells that aren't named, such as most elements' outer s, or in no orbital, as between the atoms. At the Fermi level it is so large that the named shells are a poor description. Most metals' empty p shells aren't projected on, so their neighbours' counts and shares take in part of that weight."]}, "run_times": {"this_property": ["Our DFT code, r²SCAN single point with density of states (8 atoms, 324 k-points, 2,048-point k-mesh for the density of states): 15 s on 16 vCPUs (AMD EPYC)."]}}